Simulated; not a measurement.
{"formula": "Ca3Cr2Si3O12", "space_group": "Ia-3d", "property": "thermal expansion", "method": {"name": "the quasi-harmonic approximation to first order (Grüneisen's relation), by finite displacements in r²SCAN+U", "program": "The DFT code for the forces and stresses, with our own scripts for the phonons and their sums", "known_error": "In our test of r²SCAN on 31 insulators without moments, mostly simple and all bonded in three dimensions, the mean coefficient near 300 K was typically 9% from the measured one, and nine in ten were within 20%."}, "notes": ["The phonons are frozen waves at one special wavevector, in a supercell of 160 atoms, with the crystal pulled and pushed by up to 0.8%.", "The modes and the stiffness are kept as at 0 K, so above 300 K a real crystal's coefficient usually rises further than these do.", "The full quasi-harmonic approximation, which lets the crystal soften as it swells and here, as a simplification, takes each frequency as a straight line in the strain, tends to overshoot in insulators.", "In our test, a finer set of wavevectors typically moved the Grüneisen parameter of a group of modes by under 0.1, but by up to 0.4, and its mean frequency by up to 6%.", "The listed modes are at the volume of 0 K, and their Grüneisen parameters are for pressure from all sides. A single mode's is less sure than a group's, above all at a low frequency.", "Left out are defects, melting and other changes of phase, and any anharmonicity beyond the modes' shift with strain.", "The spins are held in their order of 0 K at every temperature, so the change of volume as that order is lost, as in Invar, is left out too, as is their heat capacity.", "A mean coefficient is over the directions, and at one temperature unless a range is named. The bulk moduli are Reuss's bound. Those at 0 and 300 K are the static lattice's at those temperatures' volumes, so they have only the softening that comes from swelling. The modes are grouped by frequency, and their Grüneisen parameters are weighted by heat capacity. Those, the thermal pressures and any compliances are at the volume of 0 K with zero-point motion, and the mean coefficient is the thermal pressure over three times the modulus there.", "The remaining notes are on the crystal's structure and ground state.", "In our tests on oxides, the gap in r²SCAN with a U missed measured ones by 0.5 eV on average, and was about as often too wide as too narrow.", "r²SCAN+U can choose the wrong magnetic order, or give one to a crystal that really has none."], "structure": {"cell": {"a": 12.008}, "sites": [["Ca", "24c", 0.125, 0, 0.25], ["Cr", "16a", 0, 0, 0], ["Si", "24d", 0.375, 0, 0.25], ["O", "96h", 0.0392, 0.0479, 0.6545]], "relaxed_in": "r²SCAN+U (U = 1 eV on Cr)", "starting_structure": "a measured one from the Crystallography Open Database"}, "values": {"mean_linear_expansion_at_300_K_1e-6_per_K": 6.8, "mean_linear_expansion_by_temperature_1e-6_per_K": {"100 K": 2.3, "200 K": 5.2, "300 K": 6.8, "400 K": 7.6, "500 K": 8.1, "700 K": 8.7, "1000 K": 9.0, "1300 K": 9.1}, "mean_linear_expansion_from_300_to_1000_K_1e-6_per_K": 8.4, "fully_quasi_harmonic_expansion_at_300_K_1e-6_per_K": 7.0, "mean_gruneisen_parameter_at_300_K": 1.23, "mean_frequency_by_third_of_the_modes_cm-1": {"lowest": 220, "middle": 396, "highest": 747}, "gruneisen_parameter_by_third_of_the_modes": {"lowest": 1.5, "middle": 1.1, "highest": 0.8}, "part_of_mean_expansion_by_third_of_the_modes_1e-6_per_K": {"lowest": 3.6, "middle": 2.3, "highest": 0.9}, "thermal_pressure_at_300_K_MPa_per_K": 3.2, "zero_point_swelling_percent_of_volume": 0.81, "volume_at_300_K_Å3_per_atom": 10.94, "density_at_300_K_g_per_cm3": 3.8, "static_bulk_modulus_GPa": 161, "bulk_modulus_at_0_K_GPa": 156, "bulk_modulus_at_300_K_GPa": 155, "heat_capacity_at_constant_pressure_at_300_K_J_per_K_mol_atoms": 17.1, "specific_heat_at_300_K_J_per_g_K": 0.685, "calculated_wavevectors": [{"at": "H", "modes_as_cm-1_and_gruneisen_parameter": [[116, 0.6], [116, 0.6], [116, 0.6], [116, 0.6], [116, 0.6], [116, 0.6], [122, 1.5], [122, 1.5], [132, 1.2], [132, 1.2], [132, 1.2], [132, 1.2], [169, 2.6], [169, 2.6], [169, 2.6], [169, 2.6], [171, 2.68], [171, 2.68], [171, 2.68], [171, 2.68], [171, 2.68], [171, 2.68], [197, 1.79], [197, 1.79], [197, 1.79], [197, 1.79], [202, 1.25], [202, 1.25], [202, 1.25], [202, 1.25], [202, 1.25], [202, 1.25], [203, 2.59], [203, 2.59], [213, 1.51], [213, 1.51], [213, 1.51], [213, 1.51], [213, 1.51], [213, 1.51], [223, 0.92], [223, 0.92], [223, 0.92], [223, 0.92], [223, 0.92], [223, 0.92], [240, 1.14], [240, 1.14], [240, 1.14], [240, 1.14], [240, 1.14], [240, 1.14], [254, 1.55], [254, 1.55], [265, 1.07], [265, 1.07], [275, 1.59], [275, 1.59], [275, 1.59], [275, 1.59], [275, 1.61], [275, 1.61], [275, 1.61], [275, 1.61], [275, 1.61], [275, 1.61], [289, 1.22], [289, 1.22], [289, 1.22], [289, 1.22], [289, 1.22], [289, 1.22], [303, 1.15], [303, 1.15], [305, 1.26], [305, 1.26], [305, 1.26], [305, 1.26], [305, 1.26], [305, 1.26], [323, 1.67], [323, 1.67], [323, 1.67], [323, 1.67], [329, 1.23], [329, 1.23], [329, 1.23], [329, 1.23], [329, 1.23], [329, 1.23], [342, 1.35], [342, 1.35], [342, 1.35], [342, 1.35], [342, 1.35], [342, 1.35], [346, 0.69], [346, 0.69], [346, 0.69], [346, 0.69], [352, 1.38], [352, 1.38], [352, 1.38], [352, 1.38], [352, 1.38], [352, 1.38], [367, 1.27], [367, 1.27], [367, 1.27], [367, 1.27], [367, 1.27], [367, 1.27], [377, 1.08], [377, 1.08], [380, 1.26], [380, 1.26], [380, 1.26], [380, 1.26], [380, 1.26], [380, 1.26], [397, 1.37], [397, 1.37], [397, 1.37], [397, 1.37], [406, 1.13], [406, 1.13], [406, 1.13], [406, 1.13], [406, 1.13], [406, 1.13], [408, 1.08], [408, 1.08], [420, 1.06], [420, 1.06], [420, 1.06], [420, 1.06], [420, 1.06], [420, 1.06], [429, 1.17], [429, 1.17], [429, 1.17], [429, 1.17], [429, 1.17], [429, 1.17], [464, 0.87], [464, 0.87], [464, 0.87], [464, 0.87], [464, 0.87], [464, 0.87], [486, 0.8], [486, 0.8], [486, 0.8], [486, 0.8], [499, 0.7], [499, 0.7], [499, 0.76], [499, 0.76], [499, 0.76], [499, 0.76], [499, 0.76], [499, 0.76], [521, 0.6], [521, 0.6], [521, 0.6], [521, 0.6], [521, 0.6], [521, 0.6], [555, 0.93], [555, 0.93], [555, 0.93], [555, 0.93], [555, 0.93], [555, 0.93], [564, 0.71], [564, 0.71], [564, 0.71], [564, 0.71], [570, 0.89], [570, 0.89], [584, 0.57], [584, 0.57], [584, 0.57], [584, 0.57], [584, 0.57], [584, 0.57], [617, 0.67], [617, 0.67], [617, 0.67], [617, 0.67], [617, 0.67], [617, 0.67], [815, 1.04], [815, 1.04], [815, 1.04], [815, 1.04], [822, 0.99], [822, 0.99], [822, 0.99], [822, 0.99], [822, 0.99], [822, 0.99], [839, 1.02], [839, 1.02], [839, 1.02], [839, 1.02], [841, 1.01], [841, 1.01], [841, 0.88], [841, 0.88], [841, 0.88], [841, 0.88], [841, 0.88], [841, 0.88], [851, 0.95], [851, 0.95], [851, 0.95], [851, 0.95], [851, 0.95], [851, 0.95], [861, 0.88], [861, 0.88], [861, 0.88], [861, 0.88], [861, 0.88], [861, 0.88], [895, 0.93], [895, 0.93], [895, 0.93], [895, 0.93], [895, 0.93], [895, 0.93], [949, 0.83], [949, 0.83], [975, 0.81], [975, 0.81], [975, 0.81], [975, 0.81], [975, 0.81], [975, 0.81]]}]}, "measured": ["The measured bulk modulus is 164.2 GPa, with its pressure derivative fixed at 4, at 300 K, by x-ray diffraction under pressure, on a polycrystal (Gréaux and Yamada, Comptes Rendus Géoscience, 2019).", "The measured linear thermal expansion is (7.9 ± 0.7) × 10⁻⁶/K, at 300 K, by x-ray diffraction under pressure, on a polycrystal (Gréaux and Yamada, Comptes Rendus Géoscience, 2019).", "Measured: bulk modulus 162 GPa (uvarovite, powder, isothermal, static compression).", "Measured: bulk modulus 155 GPa (uvarovite, powder, 298 K, Birch fit with B' fixed at 5, high-pressure X-ray diffraction).", "Measured: bulk modulus 165.2 GPa (uvarovite).", "Measured: density 3.83 g/cm³ (uvarovite (garnet)).", "Measured: density 3.848 g/cm³ (garnet, 299 K, X-ray diffraction).", "Measured: density 3.77 g/cm³ (uvarovite garnet, specific gravity of mineral).", "Measured: volume 10.79 Å³/atom (diffraction)."], "ground_state": {"method": "r²SCAN+U", "program": "dft", "energy_above_hull_meV_per_atom": 0, "magnetic_order": "antiferromagnetic"}, "notes_on_the_results": {"notes": ["The wavevectors were chosen by the learned potential PET-OMat, which gives 8.4 × 10⁻⁶/K for the mean coefficient at 300 K, on a structure that the potential relaxed and DFT didn't. In our tests on smaller cells such a set typically missed a denser one's mean coefficient by 1%, and one time in ten by 4%.", "No mode at these wavevectors has a negative Grüneisen parameter.", "In DFT the crystal has no imaginary mode at the wavevectors that were calculated for these numbers, near the volume that zero-point motion gives it. It is stable throughout the zone in the learned potential PET-OMat, on a structure that the potential relaxed and DFT didn't.", "A separate calculation of its harmonic spectrum, by frozen waves, found no imaginary mode at its own wavevectors."]}, "run_times": {"this_property": ["The learned potential PET-OMat, relaxation, and quasi-harmonic phonons in supercells (80-atom unit cell): 2.9 min on 16 vCPUs (AMD EPYC).", "r²SCAN+U single point, 24 runs (spin-polarised): from 17 s (80 atoms, 3×3×3 k-mesh) to 3.0 min (160 atoms, 8 k-points) on 16 vCPUs (AMD EPYC), summing to 32 min.", "Together these used 9.4 vCPU-hours."]}}